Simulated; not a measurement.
{"formula": "RbZn3(CO3)4", "space_group": "R32", "property": "relaxed structure and formation energy", "method": {"name": "r²SCAN", "program": "dft", "known_error": "On oxides and halides in our tests, it missed measured formation enthalpies by 0.07 eV per atom and volumes by 1% on average. Its competing phases and elements may have used any of our builds. Put on one zero, their energies agreed within 0.13 meV per atom in nine of ten, but about one magnetic run in fifty ended in another state."}, "notes": ["A learned potential took the relaxation's first steps, and DFT finished it. No distortion of lower symmetry was looked for, except any that an order of spins or orbitals brings, so the crystal may be unstable against one.", "The hull is built from a list of measured and predicted phases of these elements, in the same method. Most of those were relaxed by a learned potential and then loosely by DFT, which in a few left the potential's cell as it was.", "The states at the Fermi level are averaged over about 0.1 eV.", "A label such as C1 counts that element's sites, in the structure's order.", "The formation energy is relative to bcc Rb, hcp Zn, graphite and O₂ molecules.", "Our list of phases has no other structure of this formula, so none was compared.", "Without a U, r²SCAN can turn an insulating oxide or halide with moments into a metal.", "r²SCAN can give a metal moments that are too large, or that the real one lacks, and can choose the wrong order."], "caution": "Some of these results are doubtful; see the notes after them.", "structure": {"cell": {"a": 9.555, "c": 8.353}, "sites": [["Rb", "3a", 0, 0, 0], ["Zn", "9d", 0.5443, 0, 0], ["C", "3b", 0, 0, 0.5], ["C", "9e", 0.4575, 0, 0.5], ["O", "9e", 0.5947, 0, 0.5], ["O", "9e", 0.8656, 0, 0.5], ["O", "18f", -0.0007, 0.2071, 0.7849]], "relaxed_in": "r²SCAN", "before_relaxation": {"source": "a calculated one from the Alexandria database", "space_group": "R32", "cell": {"a": 9.69, "c": 8.533}, "sites": [["Rb", "3a", 0, 0, 0], ["Zn", "9d", 0.543, 0, 0], ["C", "3b", 0, 0, 0.5], ["C", "9e", 0.4584, 0, 0.5], ["O", "9e", 0.5951, 0, 0.5], ["O", "9e", 0.8662, 0, 0.5], ["O", "18f", 0.0007, 0.2073, 0.7859]]}}, "values": {"formation_energy_eV_per_atom": -1.492, "energy_above_hull_meV_per_atom": 84, "cohesive_energy_eV_per_atom": 4.98, "band_gap_eV": 0.0, "states_at_fermi_level_per_eV_per_atom": 0.29, "unenhanced_sommerfeld_coefficient_mJ_per_K2_per_mol_of_atoms": 0.68, "density_g_per_cm3": 3.93, "volume_Å3_per_atom": 11.01, "magnetic_order": "ferromagnetic", "kind_of_order_is_decided_in_this_method": false, "net_moment_μB_per_formula_unit": 1.0, "dimensions_of_bonding": 3, "is_polar": false, "nearest_neighbours_Å": {"C–O": 1.27, "Zn–O": 2.01, "Rb–O": 2.68}, "neighbours": {"Rb": "6 O at 2.68 Å and 6 C at 3.12 Å [6 more O at 3.22 Å]", "Zn": "6 O (2 at 2.01, 2 at 2.14 and 2 at 2.17 Å) [ZnO₆ octahedron, angles 74 to 98°]", "C1": "3 O at 1.28 Å", "C2": "3 O (2 at 1.27 and 1 at 1.31 Å) and 2 Rb at 3.12 Å", "O1 and O2": "1 C at 1.28 to 1.31 Å and 2 Zn at 2.14 to 2.17 Å", "O3": "1 C at 1.27 Å, 1 Zn at 2.01 Å (C–O–Zn 145°) and 1 Rb at 2.68 Å"}, "shortest_distances_of_other_pairs_Å": {"Zn–Zn": 3.44, "Rb–Zn": 3.94}, "lowest_mixture_of_other_formulas": [{"formula": "ZnCO3", "space_group": "R-3c", "share_of_atoms": 0.75, "formation_energy_eV_per_atom": -1.574, "structure_is_from": "the Materials Project"}, {"formula": "Rb2C2O5", "space_group": "P2_1", "share_of_atoms": 0.225, "formation_energy_eV_per_atom": -1.755, "structure_is_from": "our own calculations"}, {"formula": "O2", "space_group": "C2/m", "share_of_atoms": 0.025, "formation_energy_eV_per_atom": -0.028, "structure_is_from": "the Materials Project"}], "energy_above_that_mixture_meV_per_atom": 84}, "notes_on_the_results": {"notes": ["Through its 6 O, Zn shares edges with 2 Zn, and corners with 6 C. Through its 3 O, C1 shares corners with 6 Zn. Through its 3 O, C2 shares corners with 4 Zn. That count leaves out Rb.", "The magnetic order is undecided, since the lowest states are too close to rank with confidence.", "Its Fermi level lies about 0.2 eV below a gap of about 4.8 eV, with 1 hole between them for every 20 atoms. A functional without exact exchange, or a high symmetry, can spread out a carrier that the real crystal traps."]}, "run_times": {"relaxation_and_ground_state": ["The learned potential PET-MAD, first guess at the structure, which DFT may not use (20 atoms): 8 s on 4 vCPUs (AMD EPYC).", "r²SCAN single point, 7 runs (20 atoms): from 12 s (100 k-points, light settings) to 47 s (100 k-points, spin-polarised, light settings) on 4 vCPUs (Intel Xeon), summing to 3.2 min.", "r²SCAN single point, 6 runs: from 12 s (20 atoms, 448 k-points) to 28 s (40 atoms, 50 k-points, spin-polarised, light settings) on 16 vCPUs (Intel Xeon), summing to 1.9 min.", "r²SCAN relaxation, 2 runs (20 atoms, 176 k-points): 21 s (spin-polarised, 6 steps) and 21 s (5 steps) on 16 vCPUs (Intel Xeon).", "r²SCAN single point with band energies, 2 runs (20 atoms, 448 k-points, spin-polarised): 43 s (bands at 18 k-points) and 66 s (bands at 131 k-points) on 16 vCPUs (Intel Xeon).", "Together these used 84 vCPU-minutes."]}}